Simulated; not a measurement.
{"step": "CHCHC* → CHCC* + H*", "face": "ε-TaN(10-11)", "about": "Part of a network of reactions for the thermal atomic layer deposition of TaN on itself. The slab was cut from the crystal at rev-vdW-DF2's lattice (a = 5.210, c = 2.913 Å), and is 9.2 Å thick, with its lowest 58% of atoms held and N outermost. In rev-vdW-DF2 it had the lowest surface energy of 12 endings with the film's own formula, of 4 low-index faces that aren't polar, each in its smallest cell. In rev-vdW-DF2's tests of this slab with Cl, CO and an adatom, a finer k-mesh than the energies' moved an energy of adsorption by up to 0.02 eV (0.7%), a wider cell (where the site was the same) by 0.006 eV (0.3%), and more held layers by 0.03 eV (1.1%), where the percentages are of those energies' mean size. Vibrations are taken on a rigid slab, so by the reduced mass the stretch of a bond to one of its N, other than H's, can be a quarter or more too low. The film is taken to be this form of the crystal, though it may grow in another, or be amorphous.", "method": "Plane-wave PAW DFT in our DFT code. rev-vdW-DF2 made the structures and vibrations, from starts that learned potentials proposed, and r²SCAN+rVV10, optB88-vdW and RPBE are single points on those structures. optB88-vdW is close kin to rev-vdW-DF2, so their agreement shows little, and RPBE has no dispersion, so it binds large fragments too weakly. A star marks what is adsorbed. Each fragment is alone in its cell on a clean face, where a film that grows is crowded and rough. Energies are electronic, with no zero-point energy unless they say so. The slab is Ta48N48, with its lowest 56 atoms held, in a cell of 1.12 nm² by 25 Å, with a dipole correction. Its k-mesh is 2×2 shifted for structures and 3×3 shifted for energies, which are extrapolated from a Gaussian smearing of 0.2 eV. Each energy had a search for lower electronic states. rev-vdW-DF2's also tested for a magnet, and the other methods have spin only where it found one. Wavenumbers are with the slab held still, so by the reduced mass the stretch of a bond to one of its atoms is too low, by up to about half where that atom is much the lighter. Reactants and products are each at their lowest found, and apart, from runs that aren't among those timed here. Atoms count as bonded within 1.22 times the sum of their covalent radii plus 0.1 Å, and hollows of different stacking aren't told apart.", "search": "The learned potential PET-MAD began 18 scans and 40 guesses with the bonds half made, and refined the lowest, which it also tried at 24 other places. Another learned potential climbed from 32 copies of the lowest tops. DFT tried 3 of the lowest paths, and a lower one may exist. Moves between sites and conformers are taken to be faster than the step. One calculator jumped between all these structures, which is the likely cause of any warning on its trajectory's energy.", "known_errors": ["Against 15 barriers of small molecules on Ru, Rh, Ir and NiAl, derived from measurements (three are those of functionals that match molecular beams, one of them RPBE), the mean absolute error was 0.41 eV (46% of the mean size) in rev-vdW-DF2, 0.50 (55%) in r²SCAN+rVV10, 0.35 (39%) in optB88-vdW and 0.16 (18%) in RPBE. On average rev-vdW-DF2 put the 7 from the gas 0.56 eV (77%) too low, the 5 splittings on the surface 0.29 eV (31%) too low and the 3 recombinations 0.28 eV (22%) too high. In rev-vdW-DF2, 29 differences between them of over 0.2 eV (0.87 on average) were 58% off, and 86% had the right sign. So rev-vdW-DF2 missed our pass mark (0.2 eV and 25%, with differences under 50% off and 85% right in sign). RPBE met it. Trends between faces are barely tested. No measured case had a halogen, a precursor or a large ligand, or was on Mo or a silicide.", "A random 162 steps were searched again on PET-MAD alone, about three times as hard and from another seed. In rev-vdW-DF2 its top was over 0.1 eV lower (about 14% of a typical barrier) in 24, and that much higher in 11. Only 10 of the lower ones were converged saddles that lead to the products, and those were at most 0.5 eV lower.", "As a test of the program alone, VASP made r²SCAN+rVV10 single points on the same structures for 1099 steps of smaller fragments without spin. Its barriers differed from our DFT code's by a mean 0.004 eV (0.6% of their mean size), and by at most 0.03."], "outcome": "The top is a saddle that was converged on DFT's forces, with a negative curvature along its mode. DFT relaxations from its two sides gave the structures before and after it. Those could stop at 0.05 eV/Å, so either may be a shelf and no true minimum.", "top_above_the_reactants_eV": {"rev-vdW-DF2": 1.71, "r²SCAN+rVV10": 1.85, "optB88-vdW": 1.59, "RPBE": 1.66, "range": "0.26 eV, 15% of their mean size (0.26 eV without RPBE)"}, "reaction_energy_eV": {"rev-vdW-DF2": -0.31, "r²SCAN+rVV10": -0.29, "optB88-vdW": -0.45, "RPBE": -0.35, "range": "0.16 eV, 46% of their mean size (0.16 eV without RPBE)", "signs": "agree"}, "rates": {"about": "By transition-state theory, at kT/h over the highest in free energy of the top and the two sides, with no tunnelling, diffusion or count of equivalent paths. Where two fragments meet, a constant is per site, and is to be multiplied by both coverages. The adsorbate's atoms vibrate harmonically on a rigid slab, with imaginary modes and those under 50 cm⁻¹ raised to that, which understates the entropy of what is loosely bound.", "°C": [200, 300, 400], "forward": {"rev-vdW-DF2_zero_point_change_to_the_top_eV": -0.17, "rev-vdW-DF2_prefactor_over_the_top_at_300_°C_per_s": "2.9e+13", "log10_rate_constant_per_s": {"rev-vdW-DF2": [-3.0, 0.0, 2.1], "r²SCAN+rVV10": [-4.6, -1.3, 1.0], "optB88-vdW": [-1.8, 1.0, 2.9], "RPBE": [-2.5, 0.4, 2.4], "range": [2.8, 2.3, 1.9], "range_without_RPBE": [2.8, 2.3, 1.9]}}, "backward": {"rev-vdW-DF2_zero_point_change_to_the_top_eV": -0.04, "rev-vdW-DF2_prefactor_over_the_top_at_300_°C_per_s": "5.3e+12", "log10_rate_constant_per_s": {"rev-vdW-DF2": [-8.4, -4.7, -2.1], "r²SCAN+rVV10": [-9.8, -5.8, -3.0], "optB88-vdW": [-8.7, -4.9, -2.3], "RPBE": [-8.4, -4.7, -2.0], "range": [1.4, 1.1, 1.0], "range_without_RPBE": [1.4, 1.1, 0.9]}}}, "in_rev-vdW-DF2": {"apart": {"CHCHC*": "C to 1 N and 2 Ta; C to 2 Ta (×2)", "CHCC*": "C to 3 Ta; C to 2 Ta; C to 1 Ta", "H*": "H to 2 Ta"}, "along_the_path": {"before": {"eV_against_the_top_on_the_structures_mesh": -0.43, "parting_C2–H3_Å": 1.16, "bonded": "C to 3 Ta; C to 2 Ta; H to 1 Ta; C to 1 Ta"}, "top": {"eV_against_the_top_on_the_structures_mesh": 0.0, "parting_C2–H3_Å": 1.7, "bonded": "C to 3 Ta; C to 2 Ta; H to 1 Ta; C to 1 Ta"}, "after": {"eV_against_the_top_on_the_structures_mesh": -2.02, "parting_C2–H3_Å": 4.22, "bonded": "C to 3 Ta; C to 2 Ta; H to 2 Ta; C to 1 Ta"}}, "at_the_top": {"bonds_to_the_slab_Å": {"C1–Ta(s)": [2.1, 2.44, 2.67], "C2–Ta(s)": [2.52, 2.64], "H3–Ta(s)": [1.8], "C4–Ta(s)": [2.15]}, "own_bonds_Å": {"C1–C2": 1.36, "C2–C4": 1.36, "C4–H5": 1.09}, "bader_charge_e": -1.6, "bader_charges_e": {"C1": -0.79, "C2": -0.35, "H3": -0.21, "C4": -0.33, "H5": 0.07}, "work_function_eV": {"clean": 4.28, "with_it": 4.59}, "d_band_centre_of_the_bonded_atoms_when_clean_eV": 0.9, "largest_move_of_a_slab_atom_Å": 0.23, "wavenumbers_cm-1": "609i 214 233 333 367 437 550 567 605 811 949 1097 1539 1626 3050", "structure_Å": "C1 0.00 0.00 0.71; C2 -0.25 -1.26 1.17; H3 -1.93 -1.40 0.98; C4 0.02 -2.52 1.58; H5 0.62 -2.70 2.47; Ta(s) 1.63 -0.76 -1.26; Ta(s) -1.86 -0.72 -0.69; Ta(s) 0.28 1.72 -0.45; Ta(s) 0.32 -3.30 -0.40"}}, "run_times": ["a search for a fragment's poses with the learned potential PET-MAD (101 atoms): 476 s on 16 vCPUs (Intel Xeon).", "a search for a step's saddles with the learned potential PET-MAD (101 atoms): 371 s on 16 vCPUs (AMD EPYC).", "rev-vdW-DF2 search for a saddle and its ends in our DFT code, with the learned potential PET-MAD choosing the steps, 2 runs (101 atoms): 1,166 to 2,594 s each on 16 vCPUs (Intel Xeon).", "rev-vdW-DF2 relaxation of a slab in our DFT code (96 atoms): 72 s on 16 vCPUs (AMD EPYC).", "rev-vdW-DF2 single point on a slab in our DFT code, with a search for lower electronic states, 3 runs (96 to 101 atoms): 51 to 2,597 s each on 16 vCPUs (Intel Xeon).", "r²SCAN+rVV10 single point on a slab in our DFT code, with a search for lower electronic states, 2 runs (96 to 101 atoms): 514 to 897 s each on 16 vCPUs (Intel Xeon).", "optB88-vdW single point on a slab in our DFT code, with a search for lower electronic states, 2 runs (96 to 101 atoms): 78 to 99 s each on 16 vCPUs (AMD EPYC).", "RPBE single point on a slab in our DFT code, with a search for lower electronic states, 2 runs (96 to 101 atoms): 100 to 153 s each on 16 vCPUs (Intel Xeon).", "searches for saddles and their ends with a learned potential, and not DFT (101 atoms): 17 s on one shared H100.", "rev-vdW-DF2 force constants of an adsorbate by finite differences in our DFT code (101 atoms): 2,452 s on 16 vCPUs (Intel Xeon)."]}